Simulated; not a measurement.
{"material": "Y₅Sn₃ on GaN(0001)", "family": "contacts to nitride semiconductors", "design": {"semiconductor": "GaN", "face": "(0001)", "contact": "Y5Sn3"}, "name": "Y₅Sn₃ on GaN(0001)", "semiconductor": "GaN", "semiconductor_face": "(0001)", "contact": "Y5Sn3", "contact_structure": "relaxed from COD 1527516", "contact_space_group": "P6_3/mcm", "spin": "none, so any magnetic order is left out", "terminating_element": null, "segregated_element": null, "method": "Periodic cells of alternating semiconductor and contact, each with two interfaces and its own orientation of the contact, which takes the strain. The learned potential PET-MAD chose each cell's endings and arrangement. Our DFT code then relaxed all but the semiconductor's middle in r²SCAN (PAW, 480 eV). A barrier joins r²SCAN's Fermi level to the bulk's HSE06 band edges through the electrostatic potential in that middle, with spin–orbit coupling in the valence edge. It is the named face's, and the interface energy is the mean of that face's and the opposite one's. The interface energy is against the bulk semiconductor and the strained contact, whose strain energy is the learned potential's, at the chemical potentials given, which are in the middle of any range that is left free, and against the pure element for any added atoms. That with no reservoir has each cell at the potentials that favour it least, of those that the two crystals allow. A relaxation has settled once its forces are under 0.12 eV/Å and the next step promises under 0.03 eV, or once they are under 0.35 eV/Å and two steps have gained under 0.03 eV.", "check_against_measurements": {"summary": "This method failed its comparison with measurements on such contacts. Against published electron barriers of 13 contacts on GaN and AlN, it was 1.16 eV off (root mean square), though studies of n-type and p-type layers differ by more than that among themselves. Within one study, the difference between two contacts was 1.00 eV off, which is worse than the 0.42 eV of predicting none. AlGaN₂, BN, most compounds and interface energies are unchecked. That comparison came before the search was made to favour stoichiometric faces, and a rerun of most of its cases was still worse than predicting none. The calculated gaps of GaN and AlN are 3.15 and 5.61 eV, against a measured 3.43 (Liu et al., MRS Proceedings) and 6.02 (Physical Review B 82, 075208, 2010). So these values are this method's, and aren't known to be a real contact's.", "properties": {}}, "notes": ["with one cell, the barrier is that of the arrangement found, and another search could give a different one", "on this polar face the barrier is rough, as the potential's slope in the semiconductor's middle is followed in a straight line to the face", "every interface is clean and at 0 K; the search lets the outer 3 to 4 Å of each crystal mix, which for a reactive metal can take up most or all of the contact, as that may be only 11 Å thick", "the search is short and can miss the lowest arrangement, and the barriers have no image lowering or band bending", "the k-mesh is shifted to leave out the zone's centre, so states at a band's very edge aren't sampled; a negative barrier means that the Fermi level lies in the band, and its size is rough", "VASP supplied the band edges' small steps from the k-mesh to the true extrema, and the spin–orbit shift", "in choosing the cells, any more or less N than a stoichiometric face has was priced at whichever end of the semiconductor's range of chemical potentials favours it least", "the search could add or remove outer atoms, so the element that meets the contact needn't be the one that usually ends this face"], "electron_barrier_eV": 0.53, "hole_barrier_eV": 2.62, "hse06_band_gap_eV": 3.15, "interface_energy_J_per_m2": 0.12, "interface_energy_with_no_reservoir_J_per_m2": 0.57, "values_are": "means over the cells", "cells_without_a_result": 0, "barrier_standard_error_eV": 0.27, "barrier_standard_error_is": "from the 0.27 eV by which such a contact's cells usually scatter", "chemical_potentials_against_the_elements_eV": {"Ga": -0.65, "N": -0.65, "Y": -0.75, "Sn": -1.25}, "cells": [{"contact_face": "(0001)", "contact_strains_percent": [-5.9, -5.9], "area_angstrom2": 61.6, "formula": "Ga60N63Sn15Y27", "electron_barrier_eV": 0.53, "hole_barrier_eV": 2.62, "interface_energy_J_per_m2": 0.12, "rough_electron_barrier_at_the_opposite_face_eV": 1.55, "k_mesh": [4, 4, 1], "largest_force_eV_per_angstrom": 0.322, "relaxation_settled": true, "thickest_mixed_layer_angstrom": 0.3, "contact_atoms": 42, "contact_atoms_over_3.6_angstrom_from_the_semiconductors": 29, "structure_from_the_learned_potential": {"lattice_angstrom": [[-1.594, 8.284, 0.0], [-6.377, -5.523, 0.0], [2.105, -2.751, 42.462]], "species": ["Y", "Sn", "Sn", "Sn", "Y", "Y", "Y", "Y", "N", "N", "N", "N", "N", "N", "N", "Ga", "Ga", "Ga", "Ga", "Ga", "Ga", "N", "N", "N", "N", "N", "N", "N", "Ga", "Ga", "Ga", "Ga", "Ga", "Ga", "Ga", "N", "N", "N", "N", "N", "N", "N", "Ga", "Ga", "Ga", "Ga", "Ga", "Ga", "Ga", "N", "N", "N", "N", "N", "N", "N", "Ga", "Ga", "Ga", "Ga", "Ga", "Ga", "Ga", "N", "N", "N", "N", "N", "N", "N", "Ga", "Ga", "Ga", "Ga", "Ga", "Ga", "Ga", "N", "N", "N", "N", "N", "N", "N", "Ga", "Ga", "Ga", "Ga", "Ga", "Ga", "Ga", "N", "N", "N", "N", "N", "N", "N", "Ga", "Ga", "Ga", "Ga", "Ga", "Ga", "Ga", "Ga", "N", "N", "N", "N", "Ga", "Ga", "N", "N", "Ga", "Ga", "Ga", "Ga", "N", "Ga", "N", "N", "Ga", "N", "N", "Ga", "Ga", "N", "Ga", "N", "Y", "N", "Y", "Y", "Sn", "Y", "Sn", "Sn", "Y", "Y", "Y", "Y", "Y", "Sn", "Sn", "Sn", "Y", "Y", "Y", "Y", "Sn", "Sn", "Sn", "Y", "Y", "Y", "Y", "Y", "Y", "Sn", "Sn", "Sn", "Y", "Y", "Y"], "cartesian_positions_angstrom": [[-1.796, 6.786, -14.975], [-5.516, 3.143, -14.673], [-6.66, -1.164, -14.424], [-2.096, 0.615, -14.108], [-5.771, -3.813, -12.503], [-2.894, 3.561, -12.455], [-5.033, 0.735, -12.325], [-1.597, -0.932, -10.614], [-3.165, 5.162, -10.958], [-4.71, 2.698, -10.903], [-6.112, -5.295, -10.846], [-3.499, 0.111, -10.822], [-1.546, 2.705, -10.757], [-4.814, -2.747, -10.686], [-6.401, 0.061, -10.652], [-4.818, 4.543, -10.15], [-1.539, 4.581, -10.055], [-6.357, 1.919, -10.025], [-3.183, 1.813, -10.008], [-4.846, -0.959, -9.979], [-6.376, -3.638, -9.861], [-4.78, 4.587, -8.17], [-1.588, -0.92, -8.192], [-1.59, 4.6, -8.11], [-6.367, 1.866, -8.094], [-3.181, 1.844, -8.086], [-4.783, -0.931, -8.055], [-6.386, -3.676, -7.987], [-3.194, 5.549, -7.517], [-3.152, -0.023, -7.48], [-0.034, -0.034, -7.454], [-6.375, 0.011, -7.458], [-4.775, 2.775, -7.45], [-4.75, -2.771, -7.433], [-1.612, 2.785, -7.415], [-4.771, -2.766, -5.495], [-6.378, 0.004, -5.51], [-3.184, 0.0, -5.52], [-4.779, 2.764, -5.508], [-0.003, -0.007, -5.504], [-1.598, 2.768, -5.485], [-3.191, 5.522, -5.542], [-6.373, -3.685, -4.868], [-1.599, 4.614, -4.868], [-4.779, -0.916, -4.872], [-6.377, 1.844, -4.867], [-1.597, -0.926, -4.871], [-3.189, 1.835, -4.864], [-4.77, 4.604, -4.864], [-6.377, -3.682, -2.917], [-1.594, 4.602, -2.917], [-4.783, -0.92, -2.917], [-6.377, 1.841, -2.917], [-1.594, -0.92, -2.917], [-3.188, 1.841, -2.917], [-4.783, 4.602, -2.917], [-4.783, -2.761, -2.277], [-6.377, 0.0, -2.277], [-3.188, 0.0, -2.277], [-4.783, 2.761, -2.277], [0.0, 0.0, -2.277], [-1.594, 2.761, -2.277], [-3.188, 5.522, -2.277], [-4.783, -2.761, -0.32], [-6.377, 0.0, -0.32], [-3.188, 0.0, -0.32], [-4.783, 2.761, -0.32], [0.0, 0.0, -0.32], [-1.594, 2.761, -0.32], [-3.188, 5.522, -0.32], [-6.377, -3.682, 0.32], [-1.594, 4.602, 0.32], [-4.783, -0.92, 0.32], [-6.377, 1.841, 0.32], [-1.594, -0.92, 0.32], [-3.188, 1.841, 0.32], [-4.783, 4.602, 0.32], [-6.377, -3.682, 2.277], [-1.594, 4.602, 2.277], [-4.783, -0.92, 2.277], [-6.377, 1.841, 2.277], [-1.594, -0.92, 2.277], [-3.188, 1.841, 2.277], [-4.783, 4.602, 2.277], [-4.783, -2.761, 2.917], [-6.377, 0.0, 2.917], [-3.188, 0.0, 2.917], [-4.783, 2.761, 2.917], [0.0, 0.0, 2.917], [-1.594, 2.761, 2.917], [-3.188, 5.522, 2.917], [-4.747, -2.73, 4.847], [-6.404, -0.013, 4.914], [-3.205, 0.023, 4.921], [-4.783, 2.758, 4.888], [-0.011, -0.027, 4.862], [-1.582, 2.753, 4.886], [-3.186, 5.503, 4.89], [-6.347, -3.689, 5.543], [-1.617, 4.57, 5.555], [-4.803, -0.902, 5.502], [-6.375, 1.838, 5.485], [-1.617, -0.942, 5.474], [-3.175, 1.877, 5.541], [-4.778, 4.596, 5.499], [-6.567, 0.08, 8.129], [-1.635, -0.904, 7.474], [-3.234, 1.908, 7.525], [-1.716, 4.582, 7.554], [-6.44, 1.888, 7.48], [-5.102, -2.916, 7.631], [-6.438, -5.35, 7.737], [-4.914, -0.945, 7.615], [-4.897, 4.631, 7.49], [-3.221, 0.05, 8.049], [-3.329, 5.546, 8.202], [-1.726, 2.811, 8.381], [-4.875, 2.813, 8.193], [-6.45, -3.748, 8.766], [-4.928, -0.86, 10.128], [-3.335, 0.133, 9.971], [-3.373, 5.48, 10.169], [-4.936, 4.61, 10.961], [-4.917, 2.866, 10.157], [-1.81, 2.879, 10.434], [-6.504, -3.619, 10.655], [-3.368, 1.873, 10.845], [-4.92, -2.497, 11.042], [-1.762, 4.71, 10.924], [-6.582, 0.04, 10.118], [-1.968, -0.966, 11.383], [-0.18, 0.305, 11.661], [-6.3, 1.815, 11.57], [-5.515, -1.706, 13.169], [-3.583, 0.583, 13.434], [-0.373, 0.613, 13.868], [-1.517, 5.824, 13.804], [-5.409, 4.184, 13.894], [-2.624, 3.205, 14.393], [-2.528, -1.681, 15.399], [-5.602, 1.515, 15.491], [-5.359, -3.345, 16.781], [-1.245, 4.747, 17.345], [-4.096, 3.817, 17.191], [-1.821, 7.732, 17.115], [-4.622, -0.537, 17.56], [-2.294, 1.491, 17.8], [-2.361, -2.049, 19.084], [-5.837, 2.047, 19.092], [-5.799, -1.576, 20.47], [-3.491, 0.457, 20.587], [-1.501, 6.049, 20.977], [-5.665, 4.364, 21.109], [-2.802, 3.357, 21.039], [-0.556, 0.749, 21.205], [-2.637, -1.678, 22.715], [-5.43, 1.597, 22.695], [-5.241, -3.418, 24.292], [-1.131, 4.722, 24.082], [-3.97, 3.792, 24.236], [-1.819, 7.699, 24.224], [-4.546, -0.503, 24.84], [-2.184, 1.518, 25.266], [-2.27, -2.267, 26.425], [-5.921, 1.979, 26.325]]}, "structure_relaxed_in_r2scan": {"lattice_angstrom": [[-1.594, 8.284, 0.0], [-6.377, -5.523, 0.0], [2.253, -2.381, 42.134]], "species": ["Y", "Sn", "Sn", "Sn", "Y", "Y", "Y", "Y", "N", "N", "N", "N", "N", "N", "N", "Ga", "Ga", "Ga", "Ga", "Ga", "Ga", "N", "N", "N", "N", "N", "N", "N", "Ga", "Ga", "Ga", "Ga", "Ga", "Ga", "Ga", "N", "N", "N", "N", "N", "N", "N", "Ga", "Ga", "Ga", "Ga", "Ga", "Ga", "Ga", "N", "N", "N", "N", "N", "N", "N", "Ga", "Ga", "Ga", "Ga", "Ga", "Ga", "Ga", "N", "N", "N", "N", "N", "N", "N", "Ga", "Ga", "Ga", "Ga", "Ga", "Ga", "Ga", "N", "N", "N", "N", "N", "N", "N", "Ga", "Ga", "Ga", "Ga", "Ga", "Ga", "Ga", "N", "N", "N", "N", "N", "N", "N", "Ga", "Ga", "Ga", "Ga", "Ga", "Ga", "Ga", "Ga", "N", "N", "N", "N", "Ga", "Ga", "N", "N", "Ga", "Ga", "Ga", "Ga", "N", "Ga", "N", "N", "Ga", "N", "N", "Ga", "Ga", "N", "Ga", "N", "Y", "N", "Y", "Y", "Sn", "Y", "Sn", "Sn", "Y", "Y", "Y", "Y", "Y", "Sn", "Sn", "Sn", "Y", "Y", "Y", "Y", "Sn", "Sn", "Sn", "Y", "Y", "Y", "Y", "Y", "Y", "Sn", "Sn", "Sn", "Y", "Y", "Y"], "cartesian_positions_angstrom": [[-1.773, 6.824, -14.978], [-5.563, 3.161, -14.603], [-6.685, -1.146, -14.426], [-2.128, 0.535, -13.97], [-5.814, -3.795, -12.48], [-2.905, 3.584, -12.477], [-5.05, 0.762, -12.312], [-1.602, -0.938, -10.698], [-3.17, 5.156, -10.951], [-4.722, 2.702, -10.873], [-6.12, -5.291, -10.816], [-3.498, 0.112, -10.809], [-1.533, 2.707, -10.768], [-4.822, -2.738, -10.677], [-6.412, 0.061, -10.644], [-4.829, 4.545, -10.155], [-1.544, 4.572, -10.061], [-6.37, 1.916, -10.014], [-3.173, 1.823, -10.024], [-4.849, -0.953, -9.978], [-6.376, -3.634, -9.85], [-4.785, 4.586, -8.156], [-1.59, -0.922, -8.205], [-1.593, 4.597, -8.104], [-6.369, 1.862, -8.076], [-3.182, 1.845, -8.085], [-4.786, -0.93, -8.043], [-6.388, -3.676, -7.974], [-3.198, 5.55, -7.528], [-3.152, -0.022, -7.494], [-0.04, -0.038, -7.461], [-6.379, 0.008, -7.46], [-4.775, 2.773, -7.454], [-4.752, -2.77, -7.434], [-1.616, 2.783, -7.415], [-4.772, -2.766, -5.487], [-6.38, 0.003, -5.503], [-3.183, 0.0, -5.518], [-4.78, 2.763, -5.502], [-0.005, -0.008, -5.499], [-1.599, 2.768, -5.477], [-3.192, 5.523, -5.538], [-6.375, -3.687, -4.875], [-1.602, 4.614, -4.874], [-4.779, -0.917, -4.879], [-6.378, 1.843, -4.874], [-1.599, -0.927, -4.878], [-3.191, 1.833, -4.87], [-4.77, 4.603, -4.871], [-6.377, -3.682, -2.917], [-1.594, 4.602, -2.917], [-4.783, -0.92, -2.917], [-6.377, 1.841, -2.917], [-1.594, -0.92, -2.917], [-3.188, 1.841, -2.917], [-4.783, 4.602, -2.917], [-4.783, -2.761, -2.277], [-6.377, 0.0, -2.277], [-3.188, 0.0, -2.277], [-4.783, 2.761, -2.277], [0.0, 0.0, -2.277], [-1.594, 2.761, -2.277], [-3.188, 5.522, -2.277], [-4.783, -2.761, -0.32], [-6.377, 0.0, -0.32], [-3.188, 0.0, -0.32], [-4.783, 2.761, -0.32], [0.0, 0.0, -0.32], [-1.594, 2.761, -0.32], [-3.188, 5.522, -0.32], [-6.377, -3.682, 0.32], [-1.594, 4.602, 0.32], [-4.783, -0.92, 0.32], [-6.377, 1.841, 0.32], [-1.594, -0.92, 0.32], [-3.188, 1.841, 0.32], [-4.783, 4.602, 0.32], [-6.377, -3.682, 2.277], [-1.594, 4.602, 2.277], [-4.783, -0.92, 2.277], [-6.377, 1.841, 2.277], [-1.594, -0.92, 2.277], [-3.188, 1.841, 2.277], [-4.783, 4.602, 2.277], [-4.783, -2.761, 2.917], [-6.377, 0.0, 2.917], [-3.188, 0.0, 2.917], [-4.783, 2.761, 2.917], [0.0, 0.0, 2.917], [-1.594, 2.761, 2.917], [-3.188, 5.522, 2.917], [-4.774, -2.76, 4.87], [-6.377, -0.004, 4.869], [-3.193, 0.002, 4.873], [-4.775, 2.763, 4.872], [-0.001, -0.007, 4.896], [-1.596, 2.768, 4.868], [-3.193, 5.514, 4.871], [-6.374, -3.656, 5.47], [-1.597, 4.607, 5.522], [-4.786, -0.922, 5.52], [-6.349, 1.828, 5.484], [-1.621, -0.941, 5.488], [-3.184, 1.843, 5.519], [-4.782, 4.599, 5.531], [-6.39, -0.003, 8.15], [-1.604, -0.942, 7.479], [-3.187, 1.842, 7.461], [-1.595, 4.599, 7.461], [-6.357, 1.846, 7.468], [-4.78, -2.754, 8.132], [-6.379, -5.523, 7.766], [-4.797, -0.92, 7.463], [-4.778, 4.604, 7.479], [-3.209, 0.003, 8.129], [-3.174, 5.494, 8.172], [-1.601, 2.767, 8.133], [-4.764, 2.766, 8.152], [-6.381, -3.671, 7.461], [-4.84, -0.88, 10.8], [-3.237, 0.026, 10.019], [-3.166, 5.442, 10.104], [-4.804, 4.579, 10.696], [-4.72, 2.772, 10.082], [-1.564, 2.764, 10.063], [-6.358, -3.334, 11.071], [-3.117, 1.825, 10.686], [-4.776, -2.754, 10.033], [-1.542, 4.586, 10.792], [-6.432, 0.036, 10.047], [-1.858, -1.054, 11.409], [-0.088, 0.297, 11.514], [-6.194, 1.814, 11.46], [-5.676, -1.276, 13.663], [-3.46, 0.784, 13.406], [-0.326, 0.964, 13.695], [-1.441, 6.304, 14.072], [-5.374, 4.63, 13.492], [-2.607, 3.623, 13.835], [-2.561, -1.475, 15.322], [-5.34, 2.066, 15.352], [-5.214, -3.133, 17.168], [-1.078, 4.978, 17.05], [-3.924, 4.159, 17.111], [-1.678, 7.959, 16.872], [-4.515, -0.226, 17.34], [-2.178, 1.761, 17.306], [-2.126, -1.618, 18.882], [-5.701, 2.271, 18.889], [-5.594, -1.128, 20.362], [-3.286, 0.859, 20.29], [-1.354, 6.462, 20.812], [-5.466, 4.739, 20.73], [-2.606, 3.751, 20.627], [-0.363, 1.187, 20.886], [-2.494, -1.3, 22.449], [-5.2, 2.006, 22.441], [-5.062, -3.046, 24.044], [-0.948, 5.078, 23.736], [-3.783, 4.175, 23.988], [-1.654, 8.075, 23.917], [-4.341, -0.095, 24.559], [-1.966, 1.928, 25.093], [-2.101, -1.855, 26.154], [-5.816, 2.316, 26.07]]}}], "notes_on_the_results": {"notes": ["the search could add or remove atoms at the chemical potentials given, as if from a reservoir, and the interface energy includes what that gained; had the two crystals been their only source, with pure elements left over, the same cells would give 0.57 J/m², or less if those elements reacted in turn"]}, "run_times": ["structure search with the learned potential PET-MAD (165 atoms): 1,000 s on 16 vCPUs (AMD EPYC).", "r²SCAN relaxation in our DFT code (165 atoms): 698 s on 16 vCPUs (Intel Xeon).", "r²SCAN single point in our DFT code (165 atoms): 1,315 s on 16 vCPUs (Intel Xeon)."]}